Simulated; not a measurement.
{"material": "amorphous Sn₃₆Zr₂₆Mg₂₀Ga₁₈ oxide", "nominal_atomic_percent": {"Ga": 6.64, "Mg": 7.38, "O": 63.1, "Sn": 13.28, "Zr": 9.59}, "how_its_cells_were_made": "The learned potential PET-MAD-S 1.6 cooled 6 melts of about 99 atoms (starting temperature 3700 to 4300 K) at 81 to 94 K/ps, with its pressure corrected to DFT's, to 45% of their starting temperature, and then to 300 K in a few ps. VASP, in r²SCAN+rVV10 without spin, then relaxed each glass's atoms and volume at 0 K. Springs kept the hot anions from pairing. So fast a quench leaves more disorder than a real glass has, and the composition may really crystallise or unmix.", "cell": "Number 3 of 6. One cell's values scatter about the glass's.", "atoms_in_the_cell": {"Ga": 8, "Mg": 7, "O": 63, "Sn": 13, "Zr": 9}, "structure": {"method": "A learned potential's quench, last relaxed in r²SCAN+rVV10 by our DFT code.", "cubic_cell_side_angstrom": 10.848, "positions_angstrom": {"Ga": [[10.18, 6.96, 7.72], [9.76, 7.04, 1.81], [2.0, 8.7, 6.35], [4.06, 6.94, 10.66], [4.51, 3.06, 7.84], [0.99, 0.48, 8.16], [9.94, 2.21, 3.43], [9.17, 4.16, 0.87]], "Mg": [[7.07, 2.51, 5.37], [3.74, 0.48, 6.41], [9.55, 4.54, 5.69], [3.52, 9.48, 8.99], [7.61, 4.46, 3.48], [9.91, 0.55, 6.26], [1.99, 9.32, 1.0]], "O": [[2.31, 1.75, 1.46], [5.36, 7.08, 5.25], [9.59, 6.49, 5.96], [4.83, 2.65, 1.61], [2.35, 7.56, 0.27], [7.69, 4.88, 10.64], [7.81, 10.56, 0.81], [1.11, 9.35, 4.81], [8.73, 6.86, 8.78], [7.51, 9.89, 8.96], [8.81, 3.2, 4.43], [4.1, 4.82, 6.91], [3.71, 9.25, 5.34], [3.06, 2.22, 7.02], [5.85, 5.01, 2.86], [2.13, 4.97, 1.69], [10.02, 0.05, 8.32], [5.11, 7.62, 1.61], [6.21, 4.27, 8.11], [1.12, 3.88, 10.27], [6.14, 7.18, 7.73], [0.48, 4.21, 4.72], [3.18, 9.5, 2.66], [8.9, 0.66, 3.04], [0.75, 10.32, 2.16], [5.36, 0.25, 0.84], [10.36, 5.68, 0.64], [0.62, 5.97, 8.66], [8.35, 5.85, 2.27], [9.34, 4.0, 7.63], [4.87, 10.23, 7.77], [1.54, 4.22, 7.05], [3.03, 1.1, 4.7], [5.61, 1.93, 6.7], [9.26, 9.72, 5.5], [8.97, 8.73, 3.23], [9.45, 2.91, 10.11], [2.87, 10.45, 10.49], [6.23, 9.39, 3.09], [0.49, 1.4, 4.33], [8.03, 0.97, 6.07], [0.25, 8.37, 7.02], [7.4, 7.72, 0.39], [3.3, 7.87, 7.64], [7.79, 3.14, 1.81], [5.16, 8.39, 9.97], [7.12, 4.53, 5.43], [10.46, 3.11, 1.89], [3.0, 3.93, 4.02], [0.11, 6.89, 3.28], [3.45, 6.47, 3.29], [1.9, 6.71, 5.67], [0.39, 1.88, 6.93], [6.48, 1.28, 3.89], [7.48, 1.74, 8.9], [2.25, 10.28, 7.47], [10.23, 0.62, 0.37], [4.83, 5.36, 0.45], [6.57, 9.68, 5.99], [4.57, 2.25, 9.49], [10.2, 8.48, 0.75], [1.22, 1.72, 9.43], [3.1, 5.76, 9.46]], "Sn": [[2.48, 5.94, 7.53], [1.91, 10.78, 3.65], [7.22, 7.94, 9.23], [5.9, 5.55, 6.51], [6.59, 5.96, 1.21], [9.67, 10.06, 1.81], [4.01, 4.44, 2.28], [1.39, 5.78, 10.75], [0.68, 2.19, 0.48], [7.89, 3.76, 8.99], [6.14, 9.27, 1.03], [5.05, 8.52, 6.63], [3.78, 1.33, 0.16]], "Zr": [[6.59, 1.6, 1.99], [4.39, 8.15, 3.55], [8.82, 0.51, 9.81], [6.66, 0.41, 7.46], [1.63, 5.62, 3.86], [1.89, 2.76, 5.41], [10.28, 8.12, 4.92], [0.35, 3.45, 8.4], [7.66, 10.28, 4.37]]}}, "density": {"method": "The volume that VASP's r²SCAN+rVV10 gave after the learned potential's quench.", "known_error": "It was 4% from the measured density (root mean square) in 45 oxide glasses and dense films.", "g_per_cm3": 5.33}, "thermal_conductivity": {"method": "Calculated by the harmonic theory of Allen and Feldman, in r²SCAN+rVV10 without spin, by our plane-wave PAW DFT code. That relaxed the cell's atoms again at its volume, to 0.003 eV/Å, and found its force constants by perturbation theory, at 500 eV and Γ. They were interpolated to 4×4×4 wavevectors, with the long-ranged forces of the Born charges. A mode's diffusivity sums its couplings to the others by the heat flux, and we gave that sum's delta function a Gaussian's standard deviation of 1.1 meV, which is four spacings of the lower half of the modes. The modes have Bose–Einstein statistics, and the structure is frozen at every temperature. Anharmonicity, the long free paths of sound waves, any electrons' heat and a film's interfaces are left out.", "known_error": "It usually reads low, and it failed its check on films. For about 55 bulk oxide glasses at room temperature, it gave a median 0.8 of the measured value, and 0.65 to 1.1 for eight in ten. About a quarter of those were measured as diffusivities, which we multiplied by our own heat capacities. For 19 oxide and nitride films the median was 0.8 too, but that range was 0.5 to 1.6, and it predicted the changes between one laboratory's films no better than assuming none. In–Zn and In–Ga–Zn oxides read 0.45 to 0.75, and no oxide of Hf or Zr could be checked. Other temperatures are nearly unchecked, and the cold values can be much lower still, as Si₃N₄'s was at 100 K.", "at_300_k_w_per_m_k": 0.885, "along_x_y_and_z_at_300_k_w_per_m_k": [0.906, 0.895, 0.856], "by_temperature_w_per_m_k": {"100 K": 0.458, "150 K": 0.628, "200 K": 0.746, "250 K": 0.828, "300 K": 0.885, "400 K": 0.956, "500 K": 0.995, "600 K": 1.02}}, "dielectric_response": {"method": "Perturbation theory in r²SCAN+rVV10 by our DFT code, on a shifted 2×2×2 mesh, with the ions' part from the harmonic modes at Γ. One soft mode can dominate that part in a cell.", "known_error": "These weren't themselves checked against measurements. In 356 oxide cells both constants were a median 2% above those of a method in VASP, whose static constant erred by about 25% against measured oxides. That one was 1.6 to 1.8 times too high for five of nine films with much La or Zr, and only 0.4 to 0.6 of the four highest measured constants, those of Nb₂O₅, SrTa₂O₆, LaLuO₃ and a bismuth borate.", "electronic_dielectric_constant": 3.88, "static_dielectric_constant": 16.0, "mean_born_charges_e": {"Ga": 3.07, "Mg": 2.13, "O": -2.13, "Sn": 4.01, "Zr": 4.74}}, "run_times": ["r²SCAN+rVV10 relaxation, perturbation theory with a field and Allen–Feldman sums in our DFT code (100 atoms): 575 s on 16 vCPUs (AMD EPYC)."]}